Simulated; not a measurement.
{"formula": "BiOF", "space_group": "Pbcm", "property": "electric field gradients and quadrupole couplings", "method": {"name": "r²SCAN", "program": "dft", "known_error": "In our tests on 74 crystals, 83 quadrupole couplings of various elements lay typically 10% from the measured ones, and within 25% four times in five, though small ones can be far off."}, "notes": ["The gradients are for atoms at rest. Vzz is the tensor's principal value of largest size. A coupling is the size of eQVzz/h, for the isotope's tabulated quadrupole moment Q (Stone, IAEA, INDC(NDS)-0833, 2021, and for Bi arXiv:2503.19488). The gradients are calculated with harder PAW data than usual, which can change the gradients at elements other than Bi by about a tenth.", "Spin–orbit coupling is left out, which can move the gradients at and beside Bi. In our tests it moved some heavy elements' by next to nothing, and Bi's in Bi₂Se₃ by over half.", "The remaining notes are on the crystal's structure and ground state.", "With spin–orbit coupling a gap in r²SCAN is usually too narrow, so it needn't be nearer the real one than the gap without."], "values": {"sites": {"Bi": {"Vzz_1e21_V_per_m2": -30.2, "asymmetry": 0.01, "Vzz_axis": "at 41° to its shortest bond (to O)", "isotope": "209Bi", "quadrupole_coupling_size_MHz": 308, "highest_NQR_line_MHz": 51.3}, "O": {"Vzz_1e21_V_per_m2": -1.83, "asymmetry": 0.47, "isotope": "17O", "quadrupole_coupling_size_MHz": 1.13, "highest_NQR_line_MHz": 0.326}, "F": {"Vzz_1e21_V_per_m2": -3.2, "asymmetry": 0.27}}}, "structure": {"cell": {"a": 6.221, "b": 5.353, "c": 5.312}, "sites": [["Bi", "4d", 0.2064, 0.0156, 0.25], ["O", "4c", 0.9963, 0.25, 0], ["F", "4d", 0.3505, 0.4519, 0.25]], "relaxed_in": "r²SCAN", "starting_structure": "a calculated one from the Alexandria database"}, "ground_state": {"method": "r²SCAN", "program": "dft", "energy_above_hull_meV_per_atom": 0, "magnetic_order": "none"}, "notes_on_the_results": {"notes": ["Among the atoms of Bi, Vzz lies along 2 different directions.", "By Löwdin's projections, Bi's p orbital along the axis of Vzz holds 0.58 electrons, and the two across it 0.48 each on average. These counts move charge from anions to cations, so they compare only between sites with like neighbours, and to about 0.03 electron. In our tests an imbalance of under 0.2 electron followed the gradient poorly.", "The remaining notes are on the crystal's structure and ground state.", "The crystal's relaxation began in space group P2_1/c with 12 atoms in the primitive cell, and ended within 0.03 Å of the higher symmetry of space group Pbcm.", "Without spin–orbit coupling, a wide gap in r²SCAN of an oxide of Bi is typically within about 10% of the measured edge of absorption."]}, "run_times": {"this_property": ["r²SCAN single point with electric field gradients (12 atoms, 200 k-points, 800 eV cutoff): 24 s on 4 vCPUs (AMD EPYC).", "r²SCAN single point (12 atoms, 200 k-points): 10 s on 4 vCPUs (AMD EPYC).", "Together these used 2.3 vCPU-minutes."]}}